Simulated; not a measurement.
{"title": "The resistivity that dilute Hf adds to Rh", "method": "Plane-wave PAW DFT in our DFT code, at 570 eV with a Fermi–Dirac smearing of 0.1 eV. In a small cell of 64 sites, r²SCAN relaxed each defect from one or more shaken starts with no symmetry, and the lowest end was searched for lower electronic and magnetic states in each functional but LAK, which is run without spin, and only where r²SCAN finds no moment. A moment that gains under 0.01 eV is dropped. That form, and up to two within 0.2 eV of it, were then relaxed with their symmetry held in a large cell of 216 sites at the crystal's own lattice, which chose between them. The resistivity is that of a lone defect in the infinite metal, to all orders in the large cell's self-consistent potential (on 4×4×4 k-points), and is averaged over its equivalent sites and orientations. One at.% is one defect for each 100 of the crystal's atoms. PBEsol, RPBE and LAK take the same structure, scaled to their own volume of the crystal. It's the cold, dilute limit, with no phonons, clusters or Kondo effect, and with no spin–orbit coupling unless that is named.", "our tests": "In our r²SCAN tests on about ten symmetric defects in six good metals, a denser mesh or a smearing of 0.04 eV changed the resistivity by at most 2%, and a cell of half the size by at most 4% (or 5% for one very weak scatterer). On 28 impurities' places, about twice as many fresh starts of the same kinds found nothing lower by more than about 0.01 eV, but other kinds of start often did. The functionals' spread is no bound on the error. Where H, B, C, N, O, F, P, S, Cl or Ar stands for a host atom, it was also searched from farther off that site. That found a lower form or pair at about one site in five, as their records say. Other guests had that search only in a few roomy hosts. About 600 of the searched sites also had a wider search in VASP, which led to a still lower form or pair at about 4% of them, so some of the rest probably have one too.", "lab check": "This method passed its lab check on elemental metals. The main method differed from the measured residual resistivities of 67 solutes and vacancies, in 12 elemental metals, by 30% on average, where our limit for passing is 35%. The 6 vacancies were off by a factor of 1.6 on average (5 too high), and the 12 solutes in cobalt by a factor of 1.6 on average (11 too low). The worst was a magnetic solute, too low by a factor of 4.9 in r²SCAN, but within a quarter in three other functionals. The main method differed from 6 less certain values, among them Ru's only two, by a factor of 2.3 on average. We found no measurement for Rh, Ir or a compound.", "host": {"formula": "Rh", "structure": "fcc", "space group": "Fm-3m (225)", "a, b and c in r²SCAN, Å": [3.802, 3.802, 3.802]}, "defects": [{"defect": "Hf on the Rh site", "the added resistivity in the dilute limit, in µΩ·cm per at.%, as a mean over directions": {"r²SCAN": 2.7, "PBEsol": 2.66, "RPBE": 2.71, "LAK": 2.83}, "the methods' range, as % of their mean": 6, "that resistivity from the small cell, in r²SCAN": {"relaxed": 2.62, "with the host's atoms left on their sites": 2.61, "relaxed, with spin–orbit coupling": 2.85}, "the relaxed defect, in r²SCAN": {"nearest atoms' distances from it, Å (and those of their sites in the perfect crystal)": ["12 Rh at 2.72 (2.69)"], "largest move of a host atom, Å": 0.04, "swelling of the crystal at a fixed number of sites, Å³, from the stress": 5.9, "Bader charge, e": 1.77}, "search": {"starts": 1}, "doubts": ["Some of these results are doubtful; see the notes after them."], "notes_on_the_results": {"doubts": ["Its r²SCAN energy of formation is about 0.3 eV lower than in the small cell, and so may not have converged."]}}], "series": ["The resistivity of Hf in place of an atom in conductors for wiring", "The resistivity of foreign atoms on the Rh site of Rh"], "structures, in r²SCAN": {"crystal": {"primitive vectors, Å": [[0.0, 1.9011, 1.9011], [1.9011, 0.0, 1.9011], [1.9011, 1.9011, 0.0]], "atoms, Å": ["Rh 0 0 0"], "supercell, in primitive vectors": [[6, 0, 0], [0, 6, 0], [0, 0, 6]]}, "Hf on the Rh site": {"place in the crystal, Å": [0.0, 0.0, 0.0], "nearest atoms, from there": ["Hf 0 0 0", "Rh 1.921 1.921 0", "Rh -1.921 -1.921 0", "Rh 1.921 0 1.921", "Rh 0 -1.921 1.921", "Rh -1.921 0 -1.921", "Rh 0 1.921 -1.921", "Rh 0 1.921 1.921", "Rh -1.921 0 1.921", "Rh -1.921 1.921 0", "Rh 0 -1.921 -1.921", "Rh 1.921 0 -1.921", "Rh 1.921 -1.921 0", "Rh 0 0 3.794", "Rh 0 3.794 0", "Rh -3.794 0 0", "Rh 3.794 0 0", "Rh 0 -3.794 0", "Rh 0 0 -3.794"]}}, "run_times": ["r²SCAN relaxation of the perfect crystal in our DFT code (1 atoms): 4 s on 8 vCPUs (AMD EPYC).", "r²SCAN relaxations from several starts, without symmetry, in our DFT code (64 atoms): 946 s on 16 vCPUs (AMD EPYC).", "r²SCAN search for lower electronic states in our DFT code (64 atoms): 472 s on 16 vCPUs (AMD EPYC).", "PBEsol stresses of the perfect crystal, for its volume, in our DFT code (1 atoms): 6 s on 8 vCPUs (AMD EPYC).", "PBEsol search for lower electronic states in our DFT code (64 atoms): 115 s on 16 vCPUs (AMD EPYC).", "RPBE stresses of the perfect crystal, for its volume, in our DFT code (1 atoms): 6 s on 8 vCPUs (AMD EPYC).", "RPBE search for lower electronic states in our DFT code (64 atoms): 161 s on 16 vCPUs (AMD EPYC).", "r²SCAN relaxation in our DFT code (216 atoms): 159 s on 16 vCPUs (AMD EPYC).", "r²SCAN residual resistivity in our DFT code, 3 runs (64 to 216 atoms): 45 to 378 s each on 16 vCPUs (AMD EPYC).", "PBEsol residual resistivity in our DFT code (216 atoms): 318 s on 16 vCPUs (AMD EPYC).", "RPBE residual resistivity in our DFT code (216 atoms): 698 s on 16 vCPUs (Intel Xeon).", "LAK stresses of the perfect crystal, for its volume, in our DFT code (1 atoms): 7 s on 8 vCPUs (AMD EPYC).", "LAK residual resistivity in our DFT code (216 atoms): 669 s on 16 vCPUs (AMD EPYC).", "r²SCAN+SOC residual resistivity in our DFT code (64 atoms): 522 s on 16 vCPUs (AMD EPYC).", "r²SCAN single point on the perfect supercell in our DFT code, 2 runs (64 to 216 atoms): 8 to 53 s each on 16 vCPUs (AMD EPYC).", "PBEsol single point on the perfect supercell in our DFT code (216 atoms): 42 s on 16 vCPUs (AMD EPYC).", "RPBE single point on the perfect supercell in our DFT code (216 atoms): 40 s on 16 vCPUs (AMD EPYC).", "r²SCAN stresses of the perfect crystal, for its volume, in our DFT code (1 atoms): 9 s on 8 vCPUs (AMD EPYC)."]}